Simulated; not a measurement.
{"formula": "Ta4Nb2W3", "space_group": "P-3m1", "property": "optical response and colour of a metal", "method": {"name": "r²SCAN", "program": "dft", "known_error": "In our tests on 21 metals, its reflectance near 633 nm missed the measured one by 4 percentage points in the median, but by 19 to 28 in copper, TiN and AuAl₂, and in an earlier test by 38 in VN."}, "notes": ["The spectrum is that of independent particles, without local fields or spin–orbit coupling. The free electrons' damping isn't calculated, but taken as 0.1 eV. The transitions between bands are smeared by 0.1 eV, and their lifetimes, which would smooth peaks and dips, are left out.", "A reflectance is a flat surface's at normal incidence, and the colour is that of its mirror reflection in daylight. They and ε are means over polarisations. The film is free-standing and has that mean ε, and the sunlight is AM1.5G. The sphere is far smaller than the wavelength, and a value for a range is a mean over photon energy.", "The lowest plasmon is taken as the first energy at which ε₁ rises through zero with an ε₂ under 2, or under 5 if that zero is sharp. The strongest peak of energy loss can lie far higher. Over 8 eV ε₁ often grazes zero, so the plasmon can be many eV wide, and another zero could have counted. Its energy hasn't been tested against measurement."], "values": {"unscreened_plasma_energy_of_free_electrons_eV": 6.95, "least_unscreened_plasma_energy_over_polarisations_eV": 6.42, "polarisation_of_plasmon_and_onset": "across c", "lowest_plasmon_eV": 23.27, "interband_onset_eV": null, "reflectance_percent": {"450 nm": 51, "550 nm": 53, "633 nm": 53, "650 nm": 53}, "permittivity_at_633_nm": {"ε1": 0.56, "ε2": 20}, "interband_ε2": {"0.5 eV": 77, "0.75 eV": 23, "1 eV": 14, "1.25 eV": 13, "1.5 eV": 13, "2 eV": 19, "3 eV": 18, "5 eV": 20}, "colour_CIELAB": {"L*": 78, "a*": 0, "b*": 2, "C*": 2}, "sunlight_absorbed_by_an_opaque_piece_percent": 34, "daylight_through_a_10_nm_film_percent": 22, "width_of_hyperbolic_range_eV": 0.0, "absorption_of_a_small_sphere_in_water_um2_per_um3": {"400 to 700 nm": 13, "700 to 1350 nm": 5.6}, "mean_interband_ε2_from_800_to_2500_nm": 21}, "structure": {"cell": {"a": 4.61, "c": 8.391}, "sites": [["Ta", "2c", 0, 0, 0.3316], ["Ta", "2d", "1/3", "2/3", 0.112], ["Nb", "2d", "1/3", "2/3", 0.7743], ["W", "1a", 0, 0, 0], ["W", "2d", "1/3", "2/3", 0.4499]], "relaxed_in": "r²SCAN", "starting_structure": "a calculated one from the Alexandria database"}, "ground_state": {"method": "r²SCAN", "program": "dft", "energy_above_hull_meV_per_atom": 16, "magnetic_order": "none"}, "notes_on_the_results": {"notes": ["The free electrons' plasma energy is 6.95 eV (7.2 across c and 6.4 along c). The plasmon is given for light polarised across c, where the crystal conducts best. That polarisation's ε₁ first rises through zero at 1.85 eV, but with an ε₂ of 19 that is too damped to count as a plasmon. The lowest zero that is sharp, or has little loss, is the plasmon at 23.27 eV.", "Up to 8 eV, the mean ε₂ of the transitions between bands has local peaks of 20 at 2.1 eV and 21 at 5.2 eV. For light polarised across c, the ε₂ of the transitions between bands is already over 1 at 0.3 eV, the lowest energy that is looked at, so no onset is given. A clear window, in which it stays under 1 just above the plasmon, is looked for only where the plasmon lies under 5 eV.", "Between 0.5 and 5 eV, a small sphere of it in water absorbs with its most prominent peak at 4.16 eV, where its cross-section for each volume is 30 μm² per μm³ and ε is 1.0 + 13i for the polarisation that absorbs most. The sphere's plasmon needs ε₁ near −3.5 and a small ε₂.", "From 3.72 eV to 3.99 eV, ε₁ is negative for one polarisation and positive for another, and that is the widest of several such stretches. But to count as hyperbolic it has to be larger in size than ε₂ in both, and no such range is 0.05 eV wide. Within that stretch it comes nearest at 3.90 eV, where ε is 0.34 + 14i across c and −0.33 + 15i along c."]}, "run_times": {"this_property": ["r²SCAN single point with independent-particle optics (9 atoms, 450 k-points, 155 bands, k·p interpolation between the k-points): 1.9 min on 4 vCPUs (AMD EPYC)."]}}